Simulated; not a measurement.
{"formula": "SnGeSe3", "space_group": "P-31m", "property": "optical response and colour of a metal", "method": {"name": "r²SCAN+rVV10", "program": "dft", "known_error": "In our tests on 21 metals, its reflectance near 633 nm missed the measured one by 4 percentage points in the median, but by 19 to 28 in copper, TiN and AuAl₂, and in an earlier test by 38 in VN."}, "notes": ["The spectrum is that of independent particles, without local fields or spin–orbit coupling. The free electrons' damping isn't calculated, but taken as 0.1 eV. The transitions between bands are smeared by 0.1 eV, and their lifetimes, which would smooth peaks and dips, are left out.", "A reflectance is a flat surface's at normal incidence, and the colour is that of its mirror reflection in daylight. They and ε are means over polarisations. The film is free-standing and has that mean ε, and the sunlight is AM1.5G. The sphere is far smaller than the wavelength, and a value for a range is a mean over photon energy.", "Local fields would change ε most for light polarised perpendicular to its layers.", "The lowest plasmon is taken as the first energy at which ε₁ rises through zero with an ε₂ under 2, or under 5 if that zero is sharp. The strongest peak of energy loss can lie far higher."], "structure": {"cell": {"a": 6.667, "c": 6.753}, "sites": [["Sn", "2c", "1/3", "2/3", 0], ["Ge", "2e", 0, 0, 0.1772], ["Se", "6k", 0.3392, 0, 0.2771]], "relaxed_in": "r²SCAN+rVV10", "starting_structure": "a calculated one from the Alexandria database"}, "values": {"unscreened_plasma_energy_of_free_electrons_eV": 2.41, "polarisation_of_plasmon_and_onset": "none, as they are those of the mean ε", "lowest_plasmon_eV": 0.84, "interband_onset_eV": null, "width_of_clear_window_above_plasmon_eV": 0.31, "reflectance_percent": {"450 nm": 35, "550 nm": 35, "633 nm": 35, "650 nm": 34}, "permittivity_at_633_nm": {"ε1": 12, "ε2": 6.6}, "interband_ε2": {"0.5 eV": 11, "0.75 eV": 2.0, "1 eV": 0.1, "1.25 eV": 1.1, "1.5 eV": 2.9, "2 eV": 7.0, "3 eV": 10, "5 eV": 12}, "colour_CIELAB": {"L*": 66, "a*": 0, "b*": 1, "C*": 1}, "sunlight_absorbed_by_an_opaque_piece_percent": 66, "daylight_through_a_10_nm_film_percent": 43, "width_of_hyperbolic_range_eV": 0.06, "absorption_of_a_small_sphere_in_water_um2_per_um3": {"400 to 700 nm": 8.3, "700 to 1350 nm": 1.9}, "mean_interband_ε2_from_800_to_2500_nm": 2.9}, "ground_state": {"method": "r²SCAN+rVV10", "program": "dft", "energy_above_hull_meV_per_atom": 28, "magnetic_order": "none"}, "notes_on_the_results": {"notes": ["The free electrons' plasma energy is 2.41 eV (2.4 across c and 2.5 along c). With the transitions between bands, the lowest plasmon lies at 0.84 eV, where the mean ε₁ rises through zero and ε₂, with the free electrons' part, is 1.1. By axis, the lowest plasmons are: 0.87 eV across c and 0.74 eV along c.", "Up to 8 eV, the mean ε₂ of the transitions between bands has local peaks of 11 at 0.5 eV, 10 at 3.0 eV and 15 at 4.7 eV. It is already over 1 at 0.3 eV, the lowest energy that is looked at, so no onset is given. But it falls under 1 higher up. Counting only energies below 5 eV, it stays there longest from 0.79 eV, and that stretch ends at 1.15 eV. It stays under 1 from the plasmon up to 1.15 eV, which is a clear window of 0.31 eV.", "Between 0.5 and 5 eV, a small sphere of it in water absorbs with its most prominent peak at 0.81 eV, where its cross-section for each volume is 35 μm² per μm³ and ε is −3.4 + 1.7i for the polarisation that absorbs most. The sphere's plasmon needs ε₁ near −3.5 and a small ε₂.", "From 0.79 eV to 0.85 eV the crystal is hyperbolic: ε₁ is negative for one polarisation and positive for another, and in both larger in size than ε₂. The loss matters least at 0.82 eV, where ε is −2.8 + 1.5i across c and 2.3 + 1.1i along c. Its lower end is set by the positive ε₁, and just beyond it ε is 1.2 + 1.3i along c. Its upper end is set by the negative ε₁, and just beyond it ε is −0.59 + 1.0i across c.", "The remaining notes are on the crystal's structure and ground state.", "Another structure of this formula, one built by analogy with a form of SnGeS₃, in space group P2_1/c, lies 21 meV per atom below the crystal."]}, "run_times": {"this_property": ["r²SCAN+rVV10 single point with independent-particle optics (10 atoms, 7×7×7 k-mesh, 149 bands, k·p interpolation between the k-points): 1.8 min on 4 vCPUs (AMD EPYC)."]}}